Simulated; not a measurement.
{"formula": "TmBi2O4I", "space_group": "P4/mmm", "property": "dielectric response", "method": {"name": "r²SCAN perturbation theory, at 0 K", "program": "our DFT code", "known_error": "In our tests of r²SCAN on salts of Pb or Bi, without spin–orbit coupling, the static permittivity was typically 17% from the measured one and up to 68% (12 crystals), and no electronic permittivity under 10 was compared with a measurement, but no tested crystal had 4f in the core."}, "notes": ["The indices and the reflectance, at normal incidence, hold well below the gap and above the vibrations, and the polarisability is by Clausius and Mossotti's relation. A single permittivity is a mean over directions, and the single index and the reflectance follow from the mean electronic permittivity. The principal indices are listed lowest first, and the birefringence is their spread.", "Tensors have x along a and y in the plane of a and b, and a Born tensor is that of the atom at its site's listed position, with a row for each direction of the field.", "The listed frequencies are harmonic, at Γ and transverse, with each degenerate set given once. Stability away from Γ wasn't calculated.", "The remaining notes are on the crystal's structure and ground state.", "Tm is calculated as trivalent, with its 4f electrons held in the core, so their moment and levels are left out. Its PAW file is pslibrary's, regenerated with an added f projector that was set by agreement with VASP.", "Tm's empty 4f level may really lie below the conduction band, and narrow the gap.", "The gap in r²SCAN is typically 20 to 30% too narrow, by our tests.", "With spin–orbit coupling a gap in r²SCAN is usually too narrow, so it needn't be nearer the real one than the gap without.", "The ground state's values with spin–orbit coupling are our DFT code's without it, plus the changes that VASP finds in r²SCAN, since our DFT code can't add it with our PAW files that hold 4f electrons in the core."], "caution": "The crystal's structure or ground state is in some doubt; see the notes after the results.", "structure": {"cell": {"a": 3.879, "c": 9.663}, "sites": [["Tm", "1a", 0, 0, 0], ["Bi", "2h", 0.5, 0.5, 0.2527], ["O", "4i", 0, 0.5, 0.1383], ["I", "1b", 0, 0, 0.5]], "relaxed_in": "r²SCAN", "starting_structure": "a measured one from the Crystallography Open Database"}, "values": {"static_permittivity": 24.0, "electronic_permittivity": 5.92, "ionic_permittivity": 18.1, "refractive_index": 2.43, "principal_refractive_indices": [2.319, 2.489, 2.489], "birefringence": 0.169, "reflectance_below_the_gap": 0.174, "electronic_polarisability_Å3_per_formula_unit": 21.6, "static_permittivity_tensor": [[26.9, 0, 0], [0, 26.9, 0], [0, 0, 18.2]], "electronic_permittivity_tensor": [[6.19, 0, 0], [0, 6.19, 0], [0, 0, 5.38]], "born_charges_e": [{"site": "Tm", "mean": 4.32, "tensor": [[3.68, 0, 0], [0, 3.68, 0], [0, 0, 5.62]]}, {"site": "Bi", "mean": 4.46, "tensor": [[5.17, 0, 0], [0, 5.17, 0], [0, 0, 3.02]]}, {"site": "O", "mean": -2.85, "tensor": [[-3.95, 0, 0], [0, -2.18, 0], [0, 0, -2.43]]}, {"site": "I", "mean": -1.82, "tensor": [[-1.77, 0, 0], [0, -1.77, 0], [0, 0, -1.94]]}], "infrared_active_frequencies_cm-1": [59, 67, 102, 187, 256, 401, 461], "permittivity_that_each_adds": [4.93, 3.05, 0.38, 0.07, 7.99, 1.15, 0.52], "other_optical_frequencies_cm-1": [58, 125, 264, 300, 443, 458, 547], "highest_polar_longitudinal_frequency_cm-1": 530}, "ground_state": {"method": "r²SCAN", "program": "our DFT code", "energy_above_hull_meV_per_atom": 0, "magnetic_order_without_4f_moments": "none"}, "notes_on_the_results": {"notes": ["Of the 18.1 that the ions add to the mean permittivity, 7.99 comes from the vibration at 256 cm⁻¹ (kinetic energy 91% O), 4.93 from that at 59 cm⁻¹ (83% I and 12% Bi) and 3.05 from that at 67 cm⁻¹ (81% I and 12% Tm). The polar vibrations' mean frequency, weighted by what each adds and taken over inverse squares, is 89 cm⁻¹.", "The lowest optical vibration's kinetic energy is 95% Bi, and the highest one's 96% O.", "The structure's symmetry forbids piezoelectricity.", "The remaining notes are on the crystal's structure and ground state.", "The ground state's band edges weren't searched for again with spin–orbit coupling, so its gap with that may be too wide."]}, "run_times": {"this_property": ["Our DFT code, r²SCAN DFPT Γ-point phonons, permittivity and Born charges with their ground state (8 atoms, 100 k-points, 400-point k-mesh for the field's response in a reduced basis, 1,176-point k-mesh for the sum of the electric susceptibility): 60 s on 16 vCPUs (AMD EPYC)."]}}